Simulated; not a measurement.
{"formula": "ZrRh3", "space_group": "Pm-3m", "property": "relaxed structure and ground state", "method": {"name": "r²SCANh", "program": "dft", "in_general": "The crystal is relaxed with density functional theory in a plane-wave PAW code, using r²SCANh, a hybrid of r²SCAN with a tenth of exact exchange, with spin. DFT starts from a learned potential's guess (PET-MAD or PET-OMat) where that lies near the starting structure, and from the starting structure too where the guess goes far. A few collinear magnetic orders are tried wherever a moment survives, and the relaxation keeps the starting symmetry unless such an order lowers it. All this is at 0 K, for perfectly ordered crystals, without zero-point energy, spin–orbit coupling, a Hubbard U or long-range dispersion forces. Here r²SCAN relaxes each crystal first and searches its magnetic orders. r²SCANh then relaxes it again on a coarser k-mesh, and its energy is corrected to the usual mesh by the change that r²SCAN shows between the two. That leaves an error of about 2 meV per atom in an insulator, and up to 20 in a metal. Where both functionals give a crystal no moments and a gap of over 0.15 eV, and r²SCAN shows that the coarser mesh displaces its structure, that is corrected in the same way."}, "notes": ["r²SCANh began from r²SCAN's result, and ran on a coarser k-mesh. Its energy is corrected to the usual mesh by the change that r²SCAN shows between the two, which in a metal leaves it uncertain by 5 to 20 meV per atom."], "values": {"volume_Å3_per_atom": 15.01, "density_g_per_cm3": 11.06, "formation_energy_eV_per_atom": -0.829, "band_gap_eV": 0.0, "magnetic_order": "none"}, "structure": {"cell": {"a": 3.916}, "sites": [["Zr", "1a", 0, 0, 0], ["Rh", "3c", 0, 0.5, 0.5]], "relaxed_in": "r²SCANh", "starting_structure": "a measured one from the Crystallography Open Database", "before_relaxation": {"space_group": "Pm-3m", "cell": {"a": 3.92}, "sites": [["Zr", "1a", 0, 0, 0], ["Rh", "3c", 0, 0.5, 0.5]]}}, "measured": ["Measured at an unlisted temperature: a = 3.920 Å (Institute of Physics Conference Series 37, 85, 1978; COD 1539035). The relaxed volume is 0.3% smaller."], "notes_on_the_results": {"notes": ["Relaxed ZrRh₃: space group Pm-3m, 4 atoms in the primitive cell, 15.01 Å³ per atom, 11.06 g/cm³", "Neighbours: Zr has 12 Rh at 2.77 Å [cuboctahedron]. Rh has 4 Zr at 2.77 Å and 8 Rh at 2.77 Å [cuboctahedron]. The shortest Zr–Zr distance is 3.92 Å.", "Formation energy: −0.829 eV per atom, from ω-Zr (space group P6/mmm; r²SCANh puts this form 13 meV per atom lower than hcp Zr) and fcc Rh (space group Fm-3m).", "Magnetism: no moments. No lower state with moments came from a search in r²SCAN, or from a start with high spins in r²SCANh.", "r²SCAN had relaxed the crystal to 15.17 Å³ per atom.", "Band gap (r²SCANh): none, so it is a metal."]}, "run_times": {"this_calculation": ["r²SCAN single point, 13 runs: from 3 s (4 atoms, 500 k-points, spin-polarised, light settings) to 10 s (8 atoms, 432 k-points, spin-polarised, light settings) on 4 vCPUs, summing to 72 s.", "r²SCAN relaxation, 2 runs (4 atoms, 4 steps): 4 s (686 k-points) and 9 s (3,456 k-points) on 4 vCPUs (AMD EPYC).", "r²SCANh single point, 3 runs (4 atoms, 500 k-points): from 34 s to 92 s (spin-polarised) on 16 vCPUs, summing to 3.0 min.", "r²SCANh relaxation (4 atoms, 500 k-points, 4 steps): 49 s on 16 vCPUs (AMD EPYC).", "Together these used 66 vCPU-minutes."]}}